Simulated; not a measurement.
{"formula": "As2Se3", "space_group": "C2/m", "property": "a dopant's or impurity's charge states, levels and formation energy", "of": {"defect": "Sb on As's site", "site": ["As", "4i", 0.1153, 0, 0.4327]}, "series": ["Guests on As's site in As2Se3 (C2/m)", "Sb on As's site in different crystals"], "results": {"r²SCAN+rVV10": {"method": {"name": "r²SCAN+rVV10 supercell at one k-point, searched from several starting structures in PBEsol, corrected for its size, and set against HSE06's band edges, with the energies of the states that are stable or nearly so from a larger supercell of 100 atoms at four k-points", "program": "VASP 6.6.1 for the supercells and the alignment of the band edges, and our DFT code for the host's permittivities, gap in HSE06 and competing phases, with our own scripts for the search, the relaxations and the size correction", "known_error": "As it's run here, against 16 measured levels of s and p elements on a site (12 in Si or Ge), this method was 0.09 eV off on average, or 7% of the gap (34% at worst), where guessing mid-gap is 31% off. That passed our mark. It gave no value for 2 more. For impurities of all sorts it missed our pass mark in Ge, since it lacked over a fifth of the levels and it often mistook the change from one guest to another: 29 levels were 24% of the gap off on average, and mostly too high. The tests of the method as it's run here weren't blind: the calculation, and our rules for which values count, were refined after results on those cases had been seen, though nothing was fitted to them. Formation energies were checked only for 8 interstitial 3d metals in Si, and were 0.43 eV (16%) from measured ones on average, and mostly too low.", "formation_energies": "They are VASP's, all shifted by under 0.01 eV, which is our DFT code's difference from it on single points at a charge of 0, each with its own elements. That is because VASP's PAW files here are lighter."}, "values": {"host_band_gap_in_HSE06_eV": 1.06, "stable_charges": [0], "transition_levels": [], "formation_energy_with_fermi_level_at_valence_band_top_eV": {"0": 0.0}, "formation_energy_with_fermi_level_in_mid_gap_eV": 0.0, "growth_for_these_energies": {"favours_the_defect": "most", "chemical_potentials_from_elements_at_0_K_eV": {"Sb": -0.41, "As": 0.0}, "in_equilibrium_with": ["solid Sb₂Se₃ from the Materials Project"]}}, "bader_charges": {"method": "Bader's partition of r²SCAN+rVV10's density in our DFT code, on VASP's structures and spins, in units of e. They are usually much smaller than formal charges.", "by_the_cell's_charge": {"0": {"guest": 0.95, "atom_that_it_replaces": 0.54, "nearest_neighbours": [{"element": "Se", "count": 5, "mean_charge": -0.48, "in_the_perfect_crystal": -0.4}]}}}, "second_code": {"method": "Our DFT code repeated the stable states in r²SCAN+rVV10 as single points on VASP's structures and spins, with its own PAW files and its own energies of the elements. It then searched each for a lower electronic state, with the spin free and the atoms held. The structures, the band edges, any change in a larger supercell and any hydrogen-like estimate are taken from the first calculation, so those aren't checked.", "formation_energy_from_the_elements_in_mid_gap": {"VASP_eV": -0.41, "dft_eV": -0.41, "difference_as_percent": -0.2}, "search_by_charge": {"0": "It found no state more than 0.05 eV lower."}}}, "HSE06": {"method": {"name": "HSE06 supercell at one k-point, with the atoms relaxed from where r²SCAN+rVV10 left them after a search in PBEsol, and corrected for its size, with r²SCAN+rVV10's changes of energy in a larger supercell of 100 atoms at four k-points", "program": "Our DFT code, after the semilocal runs in VASP 6.6.1, with our own scripts for the search, the relaxations and the size correction", "known_error": "As it's run here, against 18 measured levels of s and p elements on a site (13 in Si or Ge), this method was 0.08 eV off on average, or 9% of the gap (36% at worst), and mostly too high, where guessing mid-gap is 32% off. That passed our mark. For impurities of all sorts it missed our pass mark in Ge, since it lacked over a fifth of the levels and it often mistook the change from one guest to another: 30 levels were 24% of the gap off on average, and mostly too high. The tests of the method as it's run here weren't blind: the calculation, and our rules for which values count, were refined after results on those cases had been seen, though nothing was fitted to them."}, "values": {"host_band_gap_eV": 1.02, "stable_charges": [0], "transition_levels": []}}, "DD-RSH-CAM": {"method": {"name": "DD-RSH-CAM supercell at one k-point, with the atoms relaxed from where r²SCAN+rVV10 left them after a search in PBEsol, and corrected for its size, with r²SCAN+rVV10's changes of energy in a larger supercell of 100 atoms at four k-points", "program": "Our DFT code, after the semilocal runs in VASP 6.6.1, with our own scripts for the search, the relaxations and the size correction", "known_error": "As it's run here, against 16 measured levels of s and p elements on a site (13 in Si or Ge), this method was 0.10 eV off on average, or 10% of the gap (42% at worst), and mostly too high, where guessing mid-gap is 31% off. That passed our mark. It gave no value for 2 more. For impurities of all sorts it missed our pass mark in Ge, since it lacked over a fifth of the levels and it often mistook the change from one guest to another: 30 levels were 23% of the gap off on average, and mostly too high. The tests of the method as it's run here weren't blind: the calculation, and our rules for which values count, were refined after results on those cases had been seen, though nothing was fitted to them."}, "values": {"host_band_gap_eV": 0.94, "stable_charges": [0], "transition_levels": []}}}, "agreement": "The functionals r²SCAN+rVV10, HSE06 and DD-RSH-CAM agree that this defect stays neutral, with no donor or acceptor level. These results aren't independent: the hybrids start from r²SCAN+rVV10's structures and spins, or from each other's, and try no other charge, and r²SCAN+rVV10 takes HSE06's band edges.", "formation_energy_from_the_elements_in_mid_gap": {"about": "The guest comes from its element at 0 K, and any atom that it replaces returns to its own, so no compound limits their chemical potentials. The Fermi level is in the middle of HSE06's gap, and each method has its own lowest charge there. The elements have r²SCAN's structures and magnetic orders in each method, but for weak moments and moves worth under 0.05 eV, and any change that r²SCAN found in a larger supercell is added in each. Unless it's noted otherwise, the r²SCAN and rev-vdW-DF2 values are VASP's, shifted by our DFT code's difference from it on single points in r²SCAN. The HSE06 value comes from the same code and supercells as its levels, with no dispersion forces. The rev-vdW-DF2 value comes from single points in VASP on r²SCAN's structures and spins, at each charge within 0.5 eV of the lowest in r²SCAN. HSE06's and rev-vdW-DF2's formation energies haven't been checked against measurements.", "r²SCAN+rVV10": {"program": "VASP, shifted towards our DFT code", "charge": 0, "energy_eV": -0.41}, "HSE06": {"program": "our DFT code", "charge": 0, "energy_eV": -0.4, "by_charge_with_fermi_level_at_valence_band_top_eV": {"0": -0.4}}, "rev-vdW-DF2": {"program": "VASP, shifted towards our DFT code", "charge": 0, "energy_eV": -0.31}, "agreement": {"on_the_sign": "they agree", "spread_eV": 0.1, "spread_as_percent_of_the_mean_size": 27}}, "explaining_quantities": {"about": "These are for the first supercell, and the charges that came out stable, except those whose energy is only an estimate. Each functional relaxes from the last one's structure, and stops once it's predicted to gain under 8 meV more (16 in r²SCAN, after its first step), so distances may be a few hundredths of an Å off its own minimum, or still the last one's. One k-point can split bonds that should be equal, by as much as 6% for a soft centre in a narrow gap, and so a splitting of that size doesn't show a real distortion. A guest's move off its site may be false too. Orbitals are Kohn–Sham ones at the supercell's one k-point, which misses the band edges, and count from that functional's own valence-band top with no correction for the cell's charge, so they aren't transition levels. The nearest atoms needn't all be bonded.", "host_band_edges_on_r²SCAN+rVV10's_structure_with_the_mean_potentials_aligned": {"r²SCAN+rVV10": {"valence_band_top_eV": 0.0, "conduction_band_bottom_eV": 0.74}, "HSE06": {"valence_band_top_eV": -0.15, "conduction_band_bottom_eV": 0.91}}, "host_static_permittivity_in_r²SCAN_principal_values": [13.2, 77.5, 100.7], "r²SCAN+rVV10": {"moments_and_shares": "within VASP's atomic spheres", "nearest_atoms_of_the_replaced_atom_Å": {"Se": [2.4, 2.51, 2.51]}, "by_charge": {"0": {"nearest_atoms_Å": {"Se": [2.59, 2.69, 2.69, 3.14, 3.14]}, "guest_off_its_site_Å": 0.18, "largest_move_of_a_host_atom_Å": 0.13, "the_cell's_moment_μB": 0, "highest_filled_orbital": {"eV": -0.13, "percent_on_the_guest": 1}, "lowest_empty_orbital": {"eV": 1.07, "percent_on_the_guest": 3}}}}, "HSE06": {"moments_and_shares": "Hirshfeld's and Voronoi's, in our DFT code", "nearest_atoms_of_the_replaced_atom_Å": {"Se": [2.38, 2.49, 2.49]}, "by_charge": {"0": {"nearest_atoms_Å": {"Se": [2.58, 2.7, 2.7, 3.13, 3.13]}, "guest_off_its_site_Å": 0.21, "largest_move_of_a_host_atom_Å": 0.14, "the_cell's_moment_μB": 0, "highest_filled_orbital": {"eV": -0.16, "percent_on_the_guest": 1}, "lowest_empty_orbital": {"eV": 1.43, "percent_on_the_guest": 3}}}}, "DD-RSH-CAM": {"moments_and_shares": "Hirshfeld's and Voronoi's, in our DFT code", "nearest_atoms_of_the_replaced_atom_Å": {"Se": [2.39, 2.5, 2.5]}, "by_charge": {"0": {"nearest_atoms_Å": {"Se": [2.59, 2.7, 2.7, 3.12, 3.12]}, "guest_off_its_site_Å": 0.21, "largest_move_of_a_host_atom_Å": 0.13, "the_cell's_moment_μB": 0, "highest_filled_orbital": {"eV": -0.15, "percent_on_the_guest": 1}, "lowest_empty_orbital": {"eV": 1.34, "percent_on_the_guest": 4}}}}}, "structure": {"host": {"relaxed_in": "r²SCAN+rVV10", "relaxed_by": "our DFT code", "cell": {"a": 13.681, "b": 3.733, "c": 9.505, "beta": 94.74}, "sites": [["As", "4i", 0.1153, 0, 0.4327], ["As", "4i", 0.2954, 0, 0.8623], ["Se", "4i", 0.131, 0, 0.966], ["Se", "4i", 0.2728, 0, 0.3345], ["Se", "4i", 0.4666, 0, 0.7111]], "starting_structure": "a measured one from the Crystallography Open Database"}, "defect_in_r²SCAN+rVV10": {"supercell_vectors_Å": [[-0.808, 0.0, 9.471], [6.841, -9.333, 0.016], [6.841, 9.333, 0.016]], "the_16_nearest_atoms_from_the_guest_by_charge_Å": {"0": [["Se", 2.38, 0.0, -1.03], ["Se", -0.93, 1.98, -1.56], ["Se", -0.93, -1.98, -1.56], ["Se", 1.47, -1.86, 2.06], ["Se", 1.48, 1.86, 2.06], ["As", -3.13, 0.0, 1.21], ["As", 1.57, -1.86, -2.88], ["As", 1.56, 1.87, -2.89], ["As", 0.06, 3.79, -0.19], ["As", 0.05, -3.79, -0.19], ["Se", -2.14, -1.88, 2.54], ["Se", -2.14, 1.88, 2.55], ["As", 3.71, -1.87, 1.18], ["As", 3.72, 1.87, 1.19], ["Se", 2.31, -3.75, -1.02], ["Se", 2.32, 3.75, -1.02]]}}}, "notes": {"on all the methods": ["Charges from +2 to −2 were calculated, in a supercell of 50 atoms whose images lie 9.5 Å apart. There, at one mean-value k-point, away from Γ, VASP relaxed 53 defect structures with PBEsol, and then, with r²SCAN+rVV10, the best at each charge that the defect held. A relaxation stops, often at its first step in the second functional, once it is predicted to gain under 4 meV more in the first or 8 meV in the second (16 after its first step), and that gain is counted. One that runs out of steps may have up to 50 meV left. The size correction (after Kumagai and Oba) uses a static permittivity of 13 to 101 by axis. Of the structures in PBEsol, 4 began from random distortions on the reported site, at a charge of 0. Where PBEsol left other forms near the best there, the lowest few were relaxed in r²SCAN+rVV10 too. That stage found no clearly lower state that is counted. Each of two sites of As had its own search through the charges. The numbers here are for the site As1, on which the defect costs least in r²SCAN+rVV10, to within 0.1 eV, in mid-gap.", "The levels on the other site are only for information, and are from r²SCAN+rVV10's energies in the first supercell, counted from HSE06's valence-band top. On As2 it costs 0.21 eV more in mid-gap, and has no level in the gap.", "An electron that might trap itself beside it wasn't sought.", "Only the nearest neighbours are listed, so longer bonds may be left out.", "An element's sites are numbered in the order in which the structure lists them.", "Every value leaves out spin–orbit coupling, which in r²SCAN+rVV10 hardly changes the host's gap.", "The host was relaxed with its symmetry kept. On a coarser k-mesh that both codes took, VASP's gap with the supercell's PAW files differs from our DFT code's in HSE06 by −0.013 eV (−1.2%), and in DD-RSH-CAM by +0.009 eV (+0.9%).", "DD-RSH-CAM's share of exact exchange comes from the electronic permittivity in r²SCAN, and wasn't made self-consistent. Fitted to the screening in the random-phase approximation on r²SCAN's bands, its inverse range is 1.22 Å⁻¹.", "The search can still miss a lower structure. In 91 settled defects of a random sample, twelve further random starting structures at each charge that they held lowered the least energy at some Fermi level by over 0.1 eV in 11, in r²SCAN's first supercell. The median of those falls was 0.4 eV (17% of the gap), and the largest 1.9 eV. Counting unstable charges too, 27 of 424 states fell by over 0.1 eV. This record's values include no such further random structures.", "To scale any error here, 0.1 eV is 9.4% of this crystal's gap in HSE06. The tests and other runs of ours that the methods' notes cite mostly used earlier builds of the programs."], "on r²SCAN+rVV10": ["Aligned by the mean electrostatic potential, HSE06's valence-band top lies 0.15 eV below r²SCAN+rVV10's, and its conduction-band bottom 0.17 eV above r²SCAN+rVV10's, whose gap is 0.74 eV with the supercell's settings. Unless it is said below, a deep level stays put while those edges move, so its depth changes by that edge's shift.", "With r²SCAN+rVV10, VASP also relaxed the states that are stable or nearly so in a larger supercell, of 100 atoms whose images lie 13.7 Å apart, and corrected them likewise. That changed their energies by −0.06 eV at 0. In that cell they and the perfect crystal were last relaxed with four k-points in place of one, which by itself changed their energies by up to 0.01 eV. The results include those changes, while the structures are the first cell's. Any other charge takes the change of the nearest one that was repeated. Counting from the valence-band top, the first cell alone gave no level in the gap.", "The defect is neutral at every Fermi level, with no level in the gap.", "At a charge of 0, it has 5 Se at 2.59 to 3.14 Å, where As had 5 Se at 2.42 to 3.19 Å.", "The chemical potentials rest on energies at 0 K in r²SCAN+rVV10, by our DFT code, of the elements, the host and any competing phases, each relaxed within its symmetry and searched for lower magnetic states in small cells. Those phases were picked from lists of known and predicted crystals by earlier calculations and learned potentials' estimates, so one may have been missed. Unmeasured cells that seem to be only the host with a little of the guest weren't counted.", "The formation energy depends only on the difference between the two chemical potentials, and other pairs may give the same."], "on HSE06": ["Our DFT code then relaxed the perfect cell and one of the defect's structures in HSE06, on the same lattice but without dispersion forces. The perfect cell's atoms moved by up to 0.03 Å, which gained 0.09 eV, and the defect's structures were given the same moves beforehand. The valence-band top and the gap of 1.02 eV are HSE06's by our DFT code for the crystal's own cell, whose atoms were relaxed likewise, but on a k-mesh and with its symmetry kept. That narrowed the gap by 0.04 eV.", "At each structure's end our DFT code searched for a lower electronic state, with the net spin free. The atoms were held in that search, so it can miss a state that is lower only once they have moved. For the states that count it found none more than 0.03 eV lower.", "With r²SCAN+rVV10, VASP also relaxed the states that are stable or nearly so in a larger supercell, of 100 atoms whose images lie 13.7 Å apart, and corrected them likewise. That changed their energies by −0.06 eV at 0. In that cell they and the perfect crystal were last relaxed with four k-points in place of one, which by itself changed their energies by up to 0.01 eV. HSE06 wasn't run in that cell, and its energies at those charges are given the same changes. Any other charge takes the change of the nearest one that was repeated.", "The defect is neutral at every Fermi level, with no level found in the gap. No positive state was found to be stable in the gap. No negative state was found to be stable in the gap.", "Counting from the valence-band top, the study from r²SCAN+rVV10's energies, in HSE06's gap of 1.06 eV on r²SCAN's structure, has no level in the gap.", "At a charge of 0, it has 5 Se at 2.58 to 3.13 Å, where As had 5 Se at 2.40 to 3.19 Å.", "The defect's own relaxation in HSE06 gained 0.03 eV at 0."], "on DD-RSH-CAM": ["Our DFT code then relaxed the perfect cell and one of the defect's structures in DD-RSH-CAM, on the same lattice but without dispersion forces. The perfect cell's atoms moved by up to 0.02 Å, which gained 0.05 eV, and the defect's structures were given the same moves beforehand. The valence-band top and the gap of 0.94 eV are DD-RSH-CAM's by our DFT code for the crystal's own cell, whose atoms were relaxed likewise, but on a k-mesh and with its symmetry kept. That narrowed the gap by 0.02 eV. DD-RSH-CAM's share of exact exchange falls from 100% at short range to 6% at long range, which is the inverse of the crystal's electronic permittivity, and is half way between at 0.4 Å.", "At each structure's end our DFT code searched for a lower electronic state, with the net spin free. The atoms were held in that search, so it can miss a state that is lower only once they have moved. For the states that count it found none more than 0.03 eV lower.", "With r²SCAN+rVV10, VASP also relaxed the states that are stable or nearly so in a larger supercell, of 100 atoms whose images lie 13.7 Å apart, and corrected them likewise. That changed their energies by −0.06 eV at 0. In that cell they and the perfect crystal were last relaxed with four k-points in place of one, which by itself changed their energies by up to 0.01 eV. DD-RSH-CAM wasn't run in that cell, and its energies at those charges are given the same changes. Any other charge takes the change of the nearest one that was repeated.", "The defect is neutral at every Fermi level, with no level found in the gap. No positive state was found to be stable in the gap. No negative state was found to be stable in the gap.", "Counting from the valence-band top, the study from r²SCAN+rVV10's energies, in HSE06's gap of 1.1 eV, has no level in the gap.", "At a charge of 0, it has 5 Se at 2.59 to 3.12 Å, where As had 5 Se at 2.41 to 3.18 Å.", "The defect's own relaxation in DD-RSH-CAM gained 0.03 eV at 0."]}, "run_times": ["HSE06 single point, with a search for lower states, in our DFT code (50 atoms): 231 s on 8 vCPUs (AMD EPYC).", "HSE06 relaxation, with a search for lower states, in our DFT code, 2 runs (50 atoms): 121 to 880 s each on 8 vCPUs (AMD EPYC, Intel Xeon).", "HSE06 band edges of the host in our DFT code (10 atoms): 22 s on 16 vCPUs (AMD EPYC).", "HSE06 relaxation of the host's own cell in our DFT code (10 atoms): 69 s on 8 vCPUs (AMD EPYC).", "HSE06 band edges of the host in our DFT code (10 atoms): 39 s on 8 vCPUs (AMD EPYC).", "DD-RSH-CAM single point, with a search for lower states, in our DFT code (50 atoms): 186 s on 8 vCPUs (AMD EPYC).", "DD-RSH-CAM relaxation, with a search for lower states, in our DFT code, 2 runs (50 atoms): 165 to 999 s each on 8 vCPUs (AMD EPYC, Intel Xeon).", "DD-RSH-CAM band edges of the host in our DFT code (10 atoms): 30 s on 16 vCPUs (AMD EPYC).", "DD-RSH-CAM relaxation of the host's own cell in our DFT code (10 atoms): 66 s on 8 vCPUs (AMD EPYC).", "DD-RSH-CAM band edges of the host in our DFT code (10 atoms): 181 s on 8 vCPUs (Intel Xeon).", "HSE06 single point of a reference in our DFT code, 2 runs (2 atoms): 18 to 28 s each on 8 vCPUs (AMD EPYC).", "r²SCAN+rVV10 single point, with a search for lower states, in our DFT code, 2 runs (50 atoms): 43 to 104 s each on 8 vCPUs (AMD EPYC, Intel Xeon).", "r²SCAN+rVV10 single point of a reference in our DFT code, 2 runs (2 atoms): 7 to 10 s each on 8 vCPUs (AMD EPYC, Intel Xeon)."]}